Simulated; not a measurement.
{"formula": "Cu(H2PO2)2", "space_group": "Pbca", "property": "electric field gradients and quadrupole couplings", "method": {"name": "r²SCAN+rVV10", "program": "dft", "known_error": "In our tests on 74 crystals, none a known magnet or with a U, 83 quadrupole couplings lay typically 10% from the measured ones, but small ones can be far off, and in four salts with nearly degenerate d orbitals Fe's Mössbauer splittings were mostly 1.6 to 3 times too large."}, "notes": ["The gradients are for atoms at rest. Vzz is the tensor's principal value of largest size. A coupling is the size of eQVzz/h, for the isotope's tabulated quadrupole moment Q (Stone, IAEA, INDC(NDS)-0833, 2021). A site's number counts its element's sites in the structure's order.", "The gradients are those of the magnetic state, whose order, uneven filling of the orbitals or slight distortion can give a site a gradient or an asymmetry that the structure's symmetry forbids. Where it makes a site's atoms differ, the largest is given. An NQR line leaves out the hyperfine field of that order, which would split it.", "Our tests had no ²H. Where water or a CH₃, NH₃ or NH₄ group turns, a measured coupling is an average, and can be far smaller.", "The remaining notes are on the crystal's structure and ground state.", "r²SCAN binds monovalent Cu in oxides too weakly against divalent Cu and the metal, by about 0.1 eV for each Cu atom in our test against measurement. So it makes Cu₂O unstable against CuO and Cu, though the real one is stable.", "Without a U, the gap in r²SCAN+rVV10 of a compound with moments on an open d shell can be several times too narrow.", "r²SCAN+rVV10 can choose the wrong magnetic order, or give one to a crystal that really has none."], "caution": "The crystal's structure or ground state is in some doubt; see the notes after the results.", "values": {"sites": {"Cu": {"Vzz_1e21_V_per_m2": -14.1, "asymmetry": 0.05, "Vzz_axis": "at 86° to its shortest bond (to O)", "isotope": "63Cu", "quadrupole_coupling_size_MHz": 74.9, "highest_NQR_line_MHz": 37.5}, "H1": {"Vzz_1e21_V_per_m2": 1.67, "asymmetry": 0.05, "isotope": "2H", "quadrupole_coupling_size_MHz": 0.116, "highest_NQR_line_MHz": 0.088}, "H2": {"Vzz_1e21_V_per_m2": 1.68, "asymmetry": 0.02, "isotope": "2H", "quadrupole_coupling_size_MHz": 0.116, "highest_NQR_line_MHz": 0.087}, "P": {"Vzz_1e21_V_per_m2": -2.06, "asymmetry": 0.69}, "O1": {"Vzz_1e21_V_per_m2": 8.22, "asymmetry": 0.53, "isotope": "17O", "quadrupole_coupling_size_MHz": 5.09, "highest_NQR_line_MHz": 1.45}, "O2": {"Vzz_1e21_V_per_m2": 8.88, "asymmetry": 0.58, "isotope": "17O", "quadrupole_coupling_size_MHz": 5.5, "highest_NQR_line_MHz": 1.56}}}, "structure": {"cell": {"a": 5.242, "b": 6.187, "c": 13.933}, "sites": [["Cu", "4a", 0, 0, 0], ["H", "8c", 0.0135, 0.2224, 0.2828], ["H", "8c", 0.0858, 0.0898, 0.6481], ["P", "8c", 0.0433, 0.1052, 0.3685], ["O", "8c", 0.0988, 0.7149, 0.0493], ["O", "8c", 0.1725, 0.5631, 0.3799]], "relaxed_in": "r²SCAN+rVV10", "starting_structure": "a measured one from the Crystallography Open Database"}, "ground_state": {"method": "r²SCAN+rVV10", "program": "dft", "energy_above_hull_meV_per_atom": 176, "magnetic_order": "antiferromagnetic", "kind_of_order_is_decided_in_this_method": false}, "notes_on_the_results": {"notes": ["Among the atoms of Cu, Vzz lies along 4 different directions.", "By Löwdin's projections, Cu's d orbitals hold 9.25 electrons, and dxy + dx²−y² − (dxz + dyz)/2 − dz² is −0.65, with z along the axis of Vzz. These counts move charge from anions to cations, so they compare only between sites with like neighbours, and to about 0.03 electron. A positive imbalance makes Vzz more positive, but uneven p orbitals, which aren't counted, often outweigh it.", "The remaining notes are on the crystal's structure and ground state.", "Its volume ends 5% smaller than in the measured structure from which it began. The calculation leaves out thermal and zero-point expansion.", "The magnetic order is undecided, since the lowest states are too close to rank with confidence.", "The gap depends on the order: in r²SCAN+rVV10 and on the same k-points, another state, with a net moment of 1.0 μB per formula unit, has a gap that is 0.11 eV narrower."]}, "run_times": {"this_property": ["r²SCAN+rVV10 single point with electric field gradients (44 atoms, 80 k-points, spin-polarised): 46 s on 16 vCPUs (Intel Xeon).", "r²SCAN+rVV10 single point (44 atoms, 80 k-points, spin-polarised): 51 s on 16 vCPUs (AMD EPYC).", "Together these used 26 vCPU-minutes."]}}